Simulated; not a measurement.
{"material": "amorphous Al₀.₆La₀.₄O₁.₅ on Ge", "family": "amorphous insulators on silicon, germanium and other cubic channels", "design": {"channel": "Ge", "host": "Al", "guest": "La", "share": 0.4, "nitrogen": 0}, "what": "one periodic stack of amorphous Al₀.₆La₀.₄O₁.₅ and Ge(001), with two interfaces", "formula": "Al31La21Ge88O94", "method": "A stack is periodic, with two abrupt interfaces on Ge(001), and has no native oxide, interlayer, hydrogen or fixed charge. The insulator has just enough extra anions to take the electrons of the faces' cut bonds. The insulator was melted and quenched between the faces by the learned potential PET-MAD, with every mass set to 25 u, under restraints that keep the channel whole, its back bonds free of anions, the anions apart and the film unpolarised. Then r²SCAN relaxed it for up to about eight steps at one k-point, with the channel's inner planes held, and lined up the two sides by the potentials at their atoms. The insulator's edges are medians over 6 cells of the glass alone, which PET-MAD quenched and r²SCAN relaxed. They are from PBE0 with 1/ε∞ of exact exchange, in one snapshot of PET-MAD's zero-point and 300 K vibrations. The channel's edges are HSE06's at r²SCAN's lattice, with the valence edge raised as spin–orbit coupling raises r²SCAN's. The code is our DFT code, but for the channel's lattice and spin–orbit shift and the glass's ε∞, which are VASP's.", "check_against_measurements": {"summary": "This method failed its check, against internal photoemission from one group on 12 channels and photoemission from seven groups on silicon. Between channels, a change in the insulator's conduction edge over the channel's valence edge was 0.68 eV off (root mean square), where 0.5 was allowed and predicting no change gives 0.70. A change of insulator was 0.69 eV off for electrons, against 0.64, and 0.87 for holes, against 0.92. Without silica, both were about twice as far off as predicting no change. Against internal photoemission, the conduction edges of insulators other than silica lay 0.5 eV too low on silicon, on average, and 0.5 eV too high on germanium. Barriers for holes were 0.7 eV too high on average, and Al₂O₃'s and HfO₂'s on silicon 0.9 to 2.3 eV too high. Nine of the alloy channels weren't compared, SiGe among them. The channel's gap, which the barrier for electrons subtracts, is unchecked, as are the density, the permittivity and the bonds.", "properties": {}}, "caveats": ["The potential feels no long-range field, and it sets where the ions near the interface end up, and so the interface's dipole. Melting eight pairs again in r²SCAN moved their mean barriers by up to 0.7 eV, and the standard errors leave that out.", "A stack has a gap if r²SCAN gives it over 0.3 eV at its one k-point. The others are averaged in, and the mean is unsound if they are the majority.", "By our own rule, a cell is partly crystallised if its cations' strongest Bragg peak is over half a perfect crystal's. Glassy ones have 0.15 to 0.4 of it, and some lie between.", "The hybrid's gaps of these glasses can miss those of real films by about 2 eV either way. Silica's is 9.9 eV against a measured 8.9 (Afanas'ev and Stesmans, 2000)."], "against_photoemission": "This very pair wasn't compared. In the check's Al₂O₃ on Ge, the insulator's conduction edge over the channel's valence edge is 0.58 eV above one group's measured value, and the barrier for holes is 0.48 eV above what follows from that group's gap of the insulator. This design may miss by another amount.", "this_stack": {"electron_barrier_ev": 2.874, "hole_barrier_ev": 2.834, "r2scan_gap_at_one_k_point_ev": 0.938}, "mean_of_all_stacks": {"electron_barrier_ev": 2.874, "hole_barrier_ev": 2.834, "percent_with_a_gap": 90.0}, "partly_crystallised": false, "strongest_bragg_peak_of_the_cations": 0.177, "mean_atom_of_the_channel_faces": {"bonds_to_insulator_anions": 2.0, "bonds_to_insulator_cations": 0.0, "bonds_along_the_face": 0.0, "share_with_under_four_bonds": 0.0}, "largest_force_left_ev_angstrom": 0.231, "quench_ps": 14.1, "structure_from_learned_potential": {"lattice_angstrom": [[11.361, 0.0, 0.0], [0.0, 11.361, 0.0], [0.0, 0.0, 32.347]], "sites_fractional": [["Ge", 0.9991, 0.9991, 0.4292], ["Ge", 0.2049, 0.2107, 0.4434], ["Ge", 0.0377, 0.5364, 0.438], ["Ge", 0.244, 0.7458, 0.4294], ["Ge", 0.5344, 0.0223, 0.4477], ["Ge", 0.7375, 0.2389, 0.4332], ["Ge", 0.5032, 0.492, 0.4493], ["Ge", 0.7994, 0.7879, 0.4392], ["Ge", 0.1285, 0.3732, 0.3979], ["Ge", 0.3765, 0.1219, 0.403], ["Ge", 0.1245, 0.8738, 0.388], ["Ge", 0.387, 0.6169, 0.3982], ["Ge", 0.6219, 0.384, 0.3963], ["Ge", 0.8741, 0.1284, 0.3904], ["Ge", 0.6349, 0.8814, 0.3991], ["Ge", 0.8857, 0.6325, 0.3954], ["Ge", 0.0024, 0.2565, 0.3511], ["Ge", 0.2571, 0.0048, 0.3521], ["Ge", 0.9994, 0.7499, 0.348], ["Ge", 0.2562, 0.4979, 0.3532], ["Ge", 0.4959, 0.2519, 0.3544], ["Ge", 0.7488, 0.0, 0.3502], ["Ge", 0.5056, 0.7517, 0.3547], ["Ge", 0.7528, 0.5041, 0.3532], ["Ge", 0.125, 0.125, 0.3073], ["Ge", 0.375, 0.375, 0.3073], ["Ge", 0.125, 0.625, 0.3073], ["Ge", 0.375, 0.875, 0.3073], ["Ge", 0.625, 0.125, 0.3073], ["Ge", 0.875, 0.375, 0.3073], ["Ge", 0.625, 0.625, 0.3073], ["Ge", 0.875, 0.875, 0.3073], ["Ge", 0.0, 0.0, 0.2634], ["Ge", 0.25, 0.25, 0.2634], ["Ge", 0.0, 0.5, 0.2634], ["Ge", 0.25, 0.75, 0.2634], ["Ge", 0.5, 0.0, 0.2634], ["Ge", 0.75, 0.25, 0.2634], ["Ge", 0.5, 0.5, 0.2634], ["Ge", 0.75, 0.75, 0.2634], ["Ge", 0.125, 0.375, 0.2195], ["Ge", 0.375, 0.125, 0.2195], ["Ge", 0.125, 0.875, 0.2195], ["Ge", 0.375, 0.625, 0.2195], ["Ge", 0.625, 0.375, 0.2195], ["Ge", 0.875, 0.125, 0.2195], ["Ge", 0.625, 0.875, 0.2195], ["Ge", 0.875, 0.625, 0.2195], ["Ge", 0.0, 0.25, 0.1756], ["Ge", 0.25, 0.0, 0.1756], ["Ge", 0.0, 0.75, 0.1756], ["Ge", 0.25, 0.5, 0.1756], ["Ge", 0.5, 0.25, 0.1756], ["Ge", 0.75, 0.0, 0.1756], ["Ge", 0.5, 0.75, 0.1756], ["Ge", 0.75, 0.5, 0.1756], ["Ge", 0.125, 0.125, 0.1317], ["Ge", 0.375, 0.375, 0.1317], ["Ge", 0.125, 0.625, 0.1317], ["Ge", 0.375, 0.875, 0.1317], ["Ge", 0.625, 0.125, 0.1317], ["Ge", 0.875, 0.375, 0.1317], ["Ge", 0.625, 0.625, 0.1317], ["Ge", 0.875, 0.875, 0.1317], ["Ge", 0.0021, 0.0034, 0.085], ["Ge", 0.2384, 0.2568, 0.0892], ["Ge", 0.9979, 0.5082, 0.0851], ["Ge", 0.2499, 0.7489, 0.0858], ["Ge", 0.5, 0.0024, 0.0884], ["Ge", 0.7522, 0.2491, 0.0874], ["Ge", 0.5022, 0.5047, 0.0872], ["Ge", 0.7489, 0.7503, 0.0871], ["Ge", 0.1344, 0.3917, 0.0415], ["Ge", 0.3626, 0.127, 0.0502], ["Ge", 0.1301, 0.8778, 0.0409], ["Ge", 0.3836, 0.6314, 0.0413], ["Ge", 0.629, 0.3769, 0.0457], ["Ge", 0.8837, 0.1394, 0.0401], ["Ge", 0.6309, 0.8828, 0.0443], ["Ge", 0.8721, 0.6352, 0.0397], ["Ge", 0.9996, 0.2856, 0.9954], ["Ge", 0.2779, 0.9875, 0.9993], ["Ge", 0.9792, 0.7868, 0.9962], ["Ge", 0.2835, 0.4895, 0.9962], ["Ge", 0.472, 0.2695, 0.0121], ["Ge", 0.7694, 0.9945, 0.0004], ["Ge", 0.494, 0.7777, 0.9987], ["Ge", 0.767, 0.4797, 0.9999], ["O", 0.0749, 0.965, 0.6121], ["Al", 0.5502, 0.9829, 0.7203], ["Al", 0.114, 0.4564, 0.7058], ["O", 0.7921, 0.7328, 0.9232], ["Al", 0.6651, 0.4687, 0.6392], ["O", 0.7032, 0.8778, 0.6133], ["O", 0.2781, 0.419, 0.8004], ["O", 0.2639, 0.1956, 0.7683], ["O", 0.0271, 0.7461, 0.9465], ["O", 0.4201, 0.2087, 0.6379], ["O", 0.974, 0.7083, 0.8611], ["O", 0.2755, 0.4667, 0.7104], ["O", 0.5727, 0.9007, 0.8597], ["La", 0.3611, 0.2742, 0.7086], ["Al", 0.4263, 0.3789, 0.8019], ["O", 0.9976, 0.5508, 0.6845], ["La", 0.7422, 0.9157, 0.8923], ["O", 0.5195, 0.9647, 0.4974], ["La", 0.4273, 0.6115, 0.701], ["La", 0.3077, 0.5264, 0.8828], ["O", 0.8946, 0.9077, 0.4582], ["O", 0.2685, 0.9285, 0.6625], ["Al", 0.0606, 0.2299, 0.6857], ["O", 0.0772, 0.1641, 0.8668], ["O", 0.4104, 0.9578, 0.5976], ["O", 0.5034, 0.9132, 0.6754], ["O", 0.2447, 0.545, 0.9483], ["O", 0.3879, 0.7113, 0.64], ["Al", 0.9226, 0.8097, 0.826], ["O", 0.138, 0.0754, 0.5443], ["Al", 0.7169, 0.7187, 0.6121], ["O", 0.8158, 0.4598, 0.6337], ["O", 0.5117, 0.1327, 0.8981], ["O", 0.889, 0.3921, 0.9807], ["O", 0.0702, 0.5267, 0.6011], ["O", 0.9385, 0.5246, 0.9006], ["O", 0.1615, 0.6046, 0.8313], ["Al", 0.3278, 0.0573, 0.7749], ["La", 0.2227, 0.8141, 0.8131], ["Al", 0.3917, 0.8637, 0.6423], ["O", 0.7083, 0.2655, 0.9408], ["Al", 0.5901, 0.4709, 0.8651], ["O", 0.3321, 0.6658, 0.7689], ["La", 0.7154, 0.9191, 0.5387], ["O", 0.5781, 0.3933, 0.5997], ["La", 0.8458, 0.3285, 0.9041], ["La", 0.8138, 0.1847, 0.7306], ["O", 0.6619, 0.1156, 0.5651], ["O", 0.6639, 0.6972, 0.5599], ["O", 0.1442, 0.6446, 0.457], ["O", 0.779, 0.4798, 0.5314], ["O", 0.9322, 0.149, 0.6762], ["Al", 0.8668, 0.0871, 0.8212], ["Al", 0.3348, 0.362, 0.5157], ["La", 0.6355, 0.288, 0.534], ["O", 0.3816, 0.3709, 0.9847], ["O", 0.5702, 0.5507, 0.4948], ["O", 0.99, 0.5027, 0.4882], ["O", 0.62, 0.6177, 0.8776], ["O", 0.1824, 0.1319, 0.6867], ["O", 0.4893, 0.5043, 0.825], ["Al", 0.9766, 0.9232, 0.7481], ["Al", 0.186, 0.9785, 0.7026], ["O", 0.3867, 0.8817, 0.9791], ["O", 0.8383, 0.8693, 0.7293], ["O", 0.492, 0.4033, 0.8989], ["La", 0.1389, 0.6359, 0.5375], ["Al", 0.1766, 0.4123, 0.6115], ["O", 0.878, 0.2471, 0.8066], ["O", 0.4239, 0.3727, 0.4706], ["O", 0.3712, 0.9928, 0.8217], ["O", 0.2334, 0.9523, 0.7531], ["La", 0.4465, 0.6066, 0.5797], ["O", 0.0979, 0.4013, 0.8654], ["O", 0.3262, 0.7293, 0.5493], ["O", 0.1163, 0.8365, 0.5344], ["O", 0.2177, 0.2671, 0.4961], ["O", 0.5927, 0.4211, 0.6848], ["O", 0.4511, 0.2573, 0.8332], ["O", 0.8932, 0.9149, 0.9775], ["La", 0.916, 0.6164, 0.7464], ["La", 0.536, 0.7104, 0.813], ["La", 0.1038, 0.2724, 0.8002], ["O", 0.1271, 0.3527, 0.6596], ["La", 0.5844, 0.0603, 0.6284], ["O", 0.0963, 0.0992, 0.4565], ["O", 0.7916, 0.3149, 0.4764], ["Al", 0.0221, 0.5408, 0.8521], ["O", 0.7468, 0.0398, 0.786], ["La", 0.5657, 0.0865, 0.8242], ["O", 0.3153, 0.8443, 0.4611], ["La", 0.3887, 0.9107, 0.8979], ["O", 0.8928, 0.9513, 0.5611], ["O", 0.5533, 0.7424, 0.9496], ["O", 0.7581, 0.7294, 0.4874], ["O", 0.9726, 0.2865, 0.5307], ["O", 0.1, 0.5488, 0.7524], ["Al", 0.703, 0.6081, 0.5172], ["O", 0.0419, 0.2499, 0.9429], ["O", 0.2295, 0.03, 0.9503], ["O", 0.9691, 0.0606, 0.7738], ["O", 0.5863, 0.8792, 0.7592], ["O", 0.6637, 0.0753, 0.6983], ["Al", 0.4303, 0.265, 0.8878], ["O", 0.7027, 0.5218, 0.9534], ["Al", 0.1088, 0.2271, 0.5368], ["O", 0.7673, 0.1096, 0.865], ["O", 0.5116, 0.1551, 0.9798], ["O", 0.5906, 0.598, 0.7466], ["Al", 0.7359, 0.8904, 0.7689], ["O", 0.637, 0.1434, 0.4616], ["La", 0.0645, 0.9996, 0.9096], ["O", 0.7161, 0.3976, 0.8477], ["Al", 0.2279, 0.5555, 0.7824], ["O", 0.6941, 0.0214, 0.9525], ["Al", 0.8921, 0.3961, 0.5083], ["O", 0.2876, 0.4954, 0.5352], ["O", 0.2843, 0.2903, 0.8995], ["Al", 0.9367, 0.5548, 0.6332], ["O", 0.9253, 0.4983, 0.8099], ["O", 0.7592, 0.4048, 0.7552], ["Al", 0.93, 0.6726, 0.9125], ["Al", 0.134, 0.2801, 0.8978], ["O", 0.87, 0.6998, 0.6252], ["O", 0.0131, 0.8024, 0.7816], ["Al", 0.4336, 0.3308, 0.6044], ["O", 0.3334, 0.4434, 0.6184], ["O", 0.3736, 0.7323, 0.859], ["Al", 0.6118, 0.1517, 0.9402], ["O", 0.0424, 0.3216, 0.7298], ["O", 0.9242, 0.9499, 0.8489], ["La", 0.319, 0.9117, 0.5262], ["La", 0.2398, 0.0908, 0.6141], ["Al", 0.6183, 0.4482, 0.7375], ["O", 0.426, 0.2862, 0.5514], ["O", 0.0469, 0.9172, 0.7009], ["Al", 0.045, 0.954, 0.5581], ["O", 0.1798, 0.2837, 0.581], ["O", 0.7767, 0.7887, 0.8083], ["O", 0.1955, 0.9015, 0.8761], ["O", 0.6191, 0.619, 0.636], ["La", 0.9084, 0.925, 0.6443], ["Al", 0.6623, 0.6499, 0.928], ["O", 0.4999, 0.359, 0.7553], ["O", 0.4556, 0.084, 0.7446], ["Al", 0.8137, 0.3895, 0.8062]]}, "structure_after_r2scan": {"lattice_angstrom": [[11.361, 0.0, 0.0], [0.0, 11.361, 0.0], [0.0, 0.0, 32.347]], "sites_fractional": [["Ge", 0.9949, 0.9905, 0.4285], ["Ge", 0.2005, 0.2019, 0.4428], ["Ge", 0.0349, 0.5283, 0.4374], ["Ge", 0.2402, 0.7365, 0.4289], ["Ge", 0.531, 0.0147, 0.4472], ["Ge", 0.7334, 0.2299, 0.4339], ["Ge", 0.4985, 0.4808, 0.4479], ["Ge", 0.7957, 0.7795, 0.4391], ["Ge", 0.127, 0.3667, 0.3979], ["Ge", 0.3732, 0.1155, 0.4041], ["Ge", 0.1234, 0.8673, 0.388], ["Ge", 0.385, 0.6118, 0.3979], ["Ge", 0.6216, 0.3758, 0.3961], ["Ge", 0.8717, 0.123, 0.3907], ["Ge", 0.6329, 0.8762, 0.3992], ["Ge", 0.8851, 0.6278, 0.3952], ["Ge", 0.9993, 0.2531, 0.3507], ["Ge", 0.2546, 0.0016, 0.3518], ["Ge", 0.9967, 0.7471, 0.3473], ["Ge", 0.2536, 0.4944, 0.3526], ["Ge", 0.4924, 0.2473, 0.354], ["Ge", 0.7458, 0.9963, 0.3498], ["Ge", 0.5031, 0.7485, 0.3539], ["Ge", 0.7503, 0.5004, 0.3526], ["Ge", 0.125, 0.125, 0.3073], ["Ge", 0.375, 0.375, 0.3073], ["Ge", 0.125, 0.625, 0.3073], ["Ge", 0.375, 0.875, 0.3073], ["Ge", 0.625, 0.125, 0.3073], ["Ge", 0.875, 0.375, 0.3073], ["Ge", 0.625, 0.625, 0.3073], ["Ge", 0.875, 0.875, 0.3073], ["Ge", 0.0, 0.0, 0.2634], ["Ge", 0.25, 0.25, 0.2634], ["Ge", 0.0, 0.5, 0.2634], ["Ge", 0.25, 0.75, 0.2634], ["Ge", 0.5, 0.0, 0.2634], ["Ge", 0.75, 0.25, 0.2634], ["Ge", 0.5, 0.5, 0.2634], ["Ge", 0.75, 0.75, 0.2634], ["Ge", 0.125, 0.375, 0.2195], ["Ge", 0.375, 0.125, 0.2195], ["Ge", 0.125, 0.875, 0.2195], ["Ge", 0.375, 0.625, 0.2195], ["Ge", 0.625, 0.375, 0.2195], ["Ge", 0.875, 0.125, 0.2195], ["Ge", 0.625, 0.875, 0.2195], ["Ge", 0.875, 0.625, 0.2195], ["Ge", 0.0, 0.25, 0.1756], ["Ge", 0.25, 0.0, 0.1756], ["Ge", 0.0, 0.75, 0.1756], ["Ge", 0.25, 0.5, 0.1756], ["Ge", 0.5, 0.25, 0.1756], ["Ge", 0.75, 0.0, 0.1756], ["Ge", 0.5, 0.75, 0.1756], ["Ge", 0.75, 0.5, 0.1756], ["Ge", 0.125, 0.125, 0.1317], ["Ge", 0.375, 0.375, 0.1317], ["Ge", 0.125, 0.625, 0.1317], ["Ge", 0.375, 0.875, 0.1317], ["Ge", 0.625, 0.125, 0.1317], ["Ge", 0.875, 0.375, 0.1317], ["Ge", 0.625, 0.625, 0.1317], ["Ge", 0.875, 0.875, 0.1317], ["Ge", 0.0013, 0.0017, 0.0857], ["Ge", 0.2421, 0.253, 0.0887], ["Ge", 0.9988, 0.5051, 0.0862], ["Ge", 0.2492, 0.7496, 0.0871], ["Ge", 0.499, 0.0017, 0.0886], ["Ge", 0.7518, 0.2482, 0.0874], ["Ge", 0.5042, 0.5004, 0.0871], ["Ge", 0.7496, 0.7478, 0.0884], ["Ge", 0.132, 0.3873, 0.0423], ["Ge", 0.3635, 0.1225, 0.0475], ["Ge", 0.1245, 0.8716, 0.0415], ["Ge", 0.382, 0.6309, 0.0437], ["Ge", 0.6254, 0.3687, 0.0436], ["Ge", 0.8815, 0.1347, 0.0404], ["Ge", 0.6293, 0.8771, 0.046], ["Ge", 0.8695, 0.628, 0.0414], ["Ge", 0.9962, 0.2801, 0.9974], ["Ge", 0.269, 0.9798, 0.9993], ["Ge", 0.9731, 0.7756, 0.9971], ["Ge", 0.2755, 0.4973, 0.9988], ["Ge", 0.4651, 0.2687, 0.0077], ["Ge", 0.7674, 0.9868, 0.0029], ["Ge", 0.4929, 0.7728, 0.0004], ["Ge", 0.7665, 0.4748, 0.001], ["O", 0.0655, 0.943, 0.6107], ["Al", 0.5269, 0.9602, 0.7212], ["Al", 0.1025, 0.4269, 0.7058], ["O", 0.7798, 0.7317, 0.9163], ["Al", 0.6502, 0.4514, 0.6418], ["O", 0.6924, 0.8594, 0.613], ["O", 0.2699, 0.3893, 0.8002], ["O", 0.2383, 0.1663, 0.7691], ["O", 0.0103, 0.7311, 0.9468], ["O", 0.4057, 0.1902, 0.6379], ["O", 0.9677, 0.6795, 0.8591], ["O", 0.2639, 0.4363, 0.711], ["O", 0.5442, 0.8776, 0.8608], ["La", 0.3476, 0.2435, 0.7113], ["Al", 0.4164, 0.349, 0.8054], ["O", 0.9891, 0.5258, 0.6851], ["La", 0.7197, 0.9207, 0.8911], ["O", 0.5135, 0.9559, 0.4967], ["La", 0.4119, 0.5841, 0.7003], ["La", 0.2998, 0.495, 0.8851], ["O", 0.8903, 0.8994, 0.4576], ["O", 0.2541, 0.9016, 0.6639], ["Al", 0.0417, 0.2047, 0.6852], ["O", 0.0863, 0.1428, 0.8675], ["O", 0.398, 0.9392, 0.5995], ["O", 0.4929, 0.8847, 0.6763], ["O", 0.2431, 0.5504, 0.95], ["O", 0.3744, 0.6886, 0.6397], ["Al", 0.8986, 0.7763, 0.8261], ["O", 0.1308, 0.0586, 0.5439], ["Al", 0.7055, 0.6997, 0.6116], ["O", 0.8013, 0.4404, 0.6372], ["O", 0.5435, 0.1161, 0.8939], ["O", 0.892, 0.3918, 0.9826], ["O", 0.057, 0.5047, 0.6016], ["O", 0.927, 0.5082, 0.9026], ["O", 0.1519, 0.5714, 0.8315], ["Al", 0.2853, 0.0218, 0.7732], ["La", 0.1921, 0.7793, 0.8162], ["Al", 0.3782, 0.8407, 0.6429], ["O", 0.7178, 0.2498, 0.9514], ["Al", 0.5826, 0.4491, 0.8682], ["O", 0.3176, 0.6408, 0.7698], ["La", 0.7044, 0.9033, 0.5383], ["O", 0.5669, 0.3738, 0.6024], ["La", 0.8468, 0.3068, 0.9071], ["La", 0.8018, 0.1439, 0.7344], ["O", 0.6517, 0.0996, 0.5676], ["O", 0.6535, 0.6824, 0.5592], ["O", 0.1409, 0.6354, 0.4565], ["O", 0.7757, 0.4706, 0.5317], ["O", 0.9118, 0.1249, 0.6767], ["Al", 0.87, 0.066, 0.828], ["Al", 0.3299, 0.3507, 0.5141], ["La", 0.6334, 0.2734, 0.537], ["O", 0.3782, 0.384, 0.9886], ["O", 0.5655, 0.5386, 0.4935], ["O", 0.9844, 0.4931, 0.4872], ["O", 0.604, 0.5979, 0.8792], ["O", 0.1595, 0.1019, 0.6863], ["O", 0.4781, 0.4745, 0.8283], ["Al", 0.9626, 0.9048, 0.7504], ["Al", 0.158, 0.9471, 0.7005], ["O", 0.3836, 0.8763, 0.9823], ["O", 0.8106, 0.9047, 0.7356], ["O", 0.4921, 0.3799, 0.9034], ["La", 0.1314, 0.6207, 0.5374], ["Al", 0.1642, 0.3911, 0.612], ["O", 0.865, 0.2221, 0.81], ["O", 0.4131, 0.3648, 0.4682], ["O", 0.3344, 0.955, 0.8191], ["O", 0.1858, 0.9206, 0.7531], ["La", 0.4359, 0.588, 0.5793], ["O", 0.0933, 0.3797, 0.8711], ["O", 0.3192, 0.7156, 0.5491], ["O", 0.1084, 0.8208, 0.5324], ["O", 0.2142, 0.2529, 0.496], ["O", 0.5723, 0.4102, 0.6875], ["O", 0.4279, 0.2307, 0.8389], ["O", 0.8854, 0.9029, 0.9799], ["La", 0.9048, 0.5735, 0.7479], ["La", 0.5172, 0.6839, 0.8137], ["La", 0.0886, 0.2573, 0.8019], ["O", 0.1132, 0.3255, 0.6592], ["La", 0.5696, 0.0405, 0.63], ["O", 0.0907, 0.0924, 0.4559], ["O", 0.7852, 0.3033, 0.4779], ["Al", 0.0135, 0.5156, 0.8548], ["O", 0.7265, 0.0154, 0.8071], ["La", 0.5151, 0.0512, 0.8205], ["O", 0.3097, 0.8363, 0.4606], ["La", 0.3655, 0.8643, 0.9011], ["O", 0.8843, 0.9345, 0.5595], ["O", 0.5443, 0.7356, 0.9504], ["O", 0.7527, 0.7196, 0.4873], ["O", 0.9709, 0.2767, 0.5301], ["O", 0.0895, 0.5111, 0.7542], ["Al", 0.6968, 0.5963, 0.5162], ["O", 0.0389, 0.2348, 0.946], ["O", 0.2167, 0.0089, 0.95], ["O", 0.9588, 0.0392, 0.7794], ["O", 0.5684, 0.8737, 0.7642], ["O", 0.6296, 0.068, 0.7031], ["Al", 0.4331, 0.2395, 0.8951], ["O", 0.7016, 0.5264, 0.9562], ["Al", 0.1047, 0.2111, 0.5361], ["O", 0.8347, 0.0969, 0.8825], ["O", 0.4796, 0.1804, 0.9637], ["O", 0.5679, 0.5715, 0.7505], ["Al", 0.7167, 0.8816, 0.7772], ["O", 0.6326, 0.1342, 0.4618], ["La", 0.0432, 0.9816, 0.909], ["O", 0.7081, 0.3746, 0.8516], ["Al", 0.2196, 0.5255, 0.7826], ["O", 0.6777, 0.0086, 0.9582], ["Al", 0.8881, 0.3861, 0.5083], ["O", 0.2798, 0.4818, 0.5344], ["O", 0.2848, 0.2707, 0.9066], ["Al", 0.9246, 0.5333, 0.634], ["O", 0.9191, 0.4635, 0.813], ["O", 0.7448, 0.3845, 0.7584], ["Al", 0.9165, 0.6588, 0.9113], ["Al", 0.1357, 0.2553, 0.9009], ["O", 0.8573, 0.6786, 0.6254], ["O", 0.9824, 0.7712, 0.7797], ["Al", 0.4207, 0.3133, 0.6046], ["O", 0.3205, 0.426, 0.6186], ["O", 0.354, 0.6982, 0.8613], ["Al", 0.6145, 0.1451, 0.9418], ["O", 0.0259, 0.2948, 0.7295], ["O", 0.9108, 0.9137, 0.8497], ["La", 0.3109, 0.8979, 0.5256], ["La", 0.2272, 0.0712, 0.6152], ["Al", 0.6018, 0.4229, 0.7408], ["O", 0.422, 0.2784, 0.5504], ["O", 0.0174, 0.8873, 0.7], ["Al", 0.0367, 0.9369, 0.5565], ["O", 0.1747, 0.264, 0.581], ["O", 0.7529, 0.7594, 0.8085], ["O", 0.1746, 0.8671, 0.8791], ["O", 0.6074, 0.6014, 0.6358], ["La", 0.8947, 0.905, 0.641], ["Al", 0.6539, 0.6452, 0.9269], ["O", 0.4928, 0.3212, 0.7593], ["O", 0.4138, 0.0462, 0.7427], ["Al", 0.8004, 0.3625, 0.809]]}, "definitions": "The barrier for holes is the channel's valence edge less the insulator's, and that for electrons is the insulator's conduction edge less the channel's. By our own rule, the glass's valence edge passes over one filled level for every 20 anions, which in oxides usually puts it 0.2 to 0.7 eV under the highest, and with nitrogen can put it further. Its conduction edge passes over up to as many empty levels that are spread over fewer than ten atoms.", "run_times": ["r²SCAN and HSE06 on the channel's crystal in our DFT code (8 atoms): 44 s on 16 vCPUs (Intel Xeon).", "melt, quench and vibrations of the glass with PET-MAD, 6 runs (105 atoms): 1,071 to 1,302 s each on 4 vCPUs (Intel Xeon).", "r²SCAN relaxation of the glass in our DFT code, 6 runs (105 atoms): 210 to 512 s each on 16 vCPUs (AMD EPYC, Intel Xeon).", "levels of the glass in our DFT code, once with HSE06 and twice with dielectric-dependent PBE0, 6 runs (105 atoms): 208 to 375 s each on 16 vCPUs (AMD EPYC).", "melt and quench of the insulator on the channel with PET-MAD, 10 runs (234 atoms): 540 to 1,169 s each on 16 vCPUs (AMD EPYC, Intel Xeon).", "r²SCAN relaxation of the stack in our DFT code, 10 runs (234 atoms): 263 to 617 s each on 16 vCPUs (AMD EPYC, Intel Xeon)."]}